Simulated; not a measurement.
{"formula": "Ba2Ga3Al", "space_group": "Cm", "property": "optical response and colour of a metal", "method": {"name": "r²SCAN", "program": "dft", "known_error": "In our tests on 21 metals, its reflectance near 633 nm missed the measured one by 4 percentage points in the median, but by 19 to 28 in copper, TiN and AuAl₂, and in an earlier test by 38 in VN."}, "notes": ["The spectrum is that of independent particles, without local fields or spin–orbit coupling. The free electrons' damping isn't calculated, but taken as 0.1 eV. The transitions between bands are smeared by 0.1 eV, and their lifetimes, which would smooth peaks and dips, are left out.", "A reflectance is a flat surface's at normal incidence, and the colour is that of its mirror reflection in daylight. They and ε are means over polarisations. The film is free-standing and has that mean ε, and the sunlight is AM1.5G. The sphere is far smaller than the wavelength, and a value for a range is a mean over photon energy.", "The lowest plasmon is taken as the first energy at which ε₁ rises through zero with an ε₂ under 2, or under 5 if that zero is sharp. The strongest peak of energy loss can lie far higher. Over 8 eV ε₁ often grazes zero, so the plasmon can be many eV wide, and another zero could have counted. Its energy hasn't been tested against measurement."], "values": {"unscreened_plasma_energy_of_free_electrons_eV": 2.12, "least_unscreened_plasma_energy_over_polarisations_eV": 1.62, "polarisation_of_plasmon_and_onset": "in the direction in which the crystal conducts best", "lowest_plasmon_eV": 11.48, "interband_onset_eV": null, "reflectance_percent": {"450 nm": 60, "550 nm": 58, "633 nm": 58, "650 nm": 58}, "permittivity_at_633_nm": {"ε1": 6.1, "ε2": 31}, "interband_ε2": {"0.5 eV": 29, "0.75 eV": 22, "1 eV": 18, "1.25 eV": 27, "1.5 eV": 33, "2 eV": 30, "3 eV": 20, "5 eV": 4.2}, "colour_CIELAB": {"L*": 81, "a*": 0, "b*": -2, "C*": 2}, "sunlight_absorbed_by_an_opaque_piece_percent": 43, "daylight_through_a_10_nm_film_percent": 15, "width_of_hyperbolic_range_eV": 0.0, "absorption_of_a_small_sphere_in_water_um2_per_um3": {"400 to 700 nm": 10, "700 to 1350 nm": 3.1}, "mean_interband_ε2_from_800_to_2500_nm": 25}, "structure": {"cell": {"a": 11.266, "b": 4.903, "c": 7.745, "beta": 133.07}, "sites": [["Ba", "2a", 0, 0, 0], ["Ba", "2a", 0.4975, 0, 0.3744], ["Ga", "2a", 0.1706, 0, 0.7666], ["Ga", "2a", 0.6697, 0, 0.9513], ["Ga", "2a", 0.8255, 0, 0.4245], ["Al", "2a", 0.3278, 0, 0.6089]], "relaxed_in": "r²SCAN", "starting_structure": "a calculated one from the Materials Project"}, "ground_state": {"method": "r²SCAN", "program": "dft", "energy_above_hull_meV_per_atom": 39, "magnetic_order": "none"}, "notes_on_the_results": {"notes": ["The free electrons' plasma energy is 2.12 eV (2.6 along b, 2.1 at 16° from c and 1.6 at 59° from a). The plasmon is given for light polarised in the direction in which the crystal conducts best. That polarisation's ε₁ first rises through zero at 0.44 eV, but with an ε₂ of 50 that is too damped to count as a plasmon. The lowest zero that is sharp, or has little loss, is the plasmon at 11.48 eV.", "Up to 8 eV, the mean ε₂ of the transitions between bands has a local peak of 33 at 1.5 eV. For light polarised in the direction in which the crystal conducts best, the ε₂ of the transitions between bands is already over 1 at 0.3 eV, the lowest energy that is looked at, so no onset is given. A clear window, in which it stays under 1 just above the plasmon, is looked for only where the plasmon lies under 5 eV.", "At 633 nm, depending on the polarisation, the reflectance runs from 54 to 61%, a contrast of 7 points.", "The absorption of a small sphere of it in water has no strong, clear peak between 0.5 and 5 eV, but rises to 122 μm² per μm³ by 5 eV. The sphere's plasmon needs ε₁ near −3.5 and a small ε₂.", "From 2.02 eV to 2.55 eV, ε₁ is negative for one polarisation and positive for another, and that is the widest of several such stretches. But to count as hyperbolic it has to be larger in size than ε₂ in both, and no such range is 0.05 eV wide. Within that stretch it comes nearest at 2.32 eV, where ε is −3.0 + 25i nearly perpendicular to the bc plane and 2.6 + 26i at 10° from c."]}, "run_times": {"this_property": ["r²SCAN single point with independent-particle optics (6 atoms, 384 k-points, 96-point k-mesh for the optics, 86 bands, k·p interpolation between the k-points): 2.8 min on 4 vCPUs (Intel Xeon)."]}}